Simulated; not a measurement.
{"formula": "Ni2CuAu", "space_group": "I-4m2", "property": "magnetocrystalline anisotropy and orbital moments", "method": {"name": "r²SCAN with spin–orbit coupling, in the projected form, by second variation, summed by tetrahedra", "program": "dft", "known_error": "On 20 ferromagnetic metals in our tests, given their measured structures and orders, it had the measured easy direction for 16 and the anisotropy constant within a factor of two for 10, but another order can reverse its sign. r²SCAN has no unique form for spins that can tilt. On 60 random magnets with small cells, in the DFT code but with smearing, older PAW data and coarser k-meshes, the spin–orbit part in its multicollinear form, which we trust less, differed from the projected form's by a median of 21%, and had the other sign for 6. In the projected form, second variation came within 10% of self-consistent runs for 56 of the 58 of those that had both."}, "notes": ["The anisotropy field is 2K/M, the magnetic hardness is √(K/μ₀M²), and the bound on the energy product is for a coercivity as large as that field.", "With so heavy an element, second variation can be a third off a self-consistent result.", "The anisotropy is for 0 K, and includes the dipolar energy. We haven't tested the orbital moments against measurements.", "An element's sites are numbered as they come in the structure.", "The remaining notes are on the crystal's structure and ground state.", "r²SCAN can give a metal moments that are too large, or that the real one lacks, and can choose the wrong order."], "structure": {"cell": {"a": 3.702, "c": 7.308}, "sites": [["Ni", "2a", 0, 0, 0], ["Ni", "2c", 0, 0.5, 0.25], ["Cu", "2b", 0, 0, 0.5], ["Au", "2d", 0, 0.5, 0.75]], "relaxed_in": "r²SCAN", "starting_structure": "a calculated one from the Alexandria database"}, "values": {"anisotropy_constant_MJ_per_m3": 1.1, "anisotropy_energy_meV_per_magnetic_atom": 0.17, "easy_axis": "c", "direction_is_clear_of_the_k_point_error": true, "anisotropy_field_T": 9.1, "magnetic_hardness_parameter": 3.87, "bound_on_the_energy_product_kJ_per_m3": 18, "spin_magnetisation_T": 0.3, "orbital_moments_μB": {"spins along c": {"Ni1": 0.061, "Ni2": 0.048, "Au": 0.024}, "spins along a": {"Ni1": 0.062, "Ni2": 0.051, "Au": 0.021}}}, "ground_state": {"method": "r²SCAN", "program": "dft", "energy_above_hull_meV_per_atom": 107, "magnetic_order": "ferromagnetic"}, "notes_on_the_results": {"notes": ["Spin–orbit coupling is added to the collinear state by second variation. In r²SCAN the spin moments within atomic spheres are Ni1 0.75, Ni2 0.63, Au 0.05 μB.", "The easy axis is c. Spins at right angles to it, along a, cost 0.172 meV per magnetic atom more, so K = 1.10 MJ/m³, to within about 0.17 from the k-points and how they are summed.", "In meV per magnetic atom, the energy along a less that along c is made of +0.117 from spin–orbit coupling in second variation with smearing, +0.054 from removing the smearing and +0.001 from the dipolar fields between the atoms (without a sample's shape). Half the change in each element's spin–orbit energy is Ni +0.103, Cu −0.001, Au +0.011. That splits what two elements cause together equally between them, and would add up to the first part if second order were exact.", "Orbital moments are means over a site's atoms, projected on orthogonalised (Löwdin) atomic orbitals, in second variation, and positive where parallel to the atom's spin.", "The dipolar part is summed over the spin density of the run without spin–orbit coupling. It leaves out each atom's field on itself, taking an atom to be all the points that lie nearest to it.", "In its projected form, r²SCAN sees the spin density only along the direction that is being tested, so a tilt of the spins away from that direction has no exchange field.", "The finest k-mesh has 23,328 points. The directions' energies are summed on it by tetrahedra, which have no smearing but converge more slowly with the k-mesh. The density, the spin and orbital moments and the elements' shares have a Gaussian smearing of 0.1 eV. The PAW data and the cutoff, of 528 eV, are the defaults of the DFT code."]}, "run_times": {"this_property": ["r²SCAN single point (4 atoms, 864 k-points, spin-polarised): 22 s on 4 vCPUs (Intel Xeon).", "NumPy and SciPy, dipolar sum over the spin density: 2 s on 4 vCPUs (Intel Xeon).", "r²SCAN single point with force-theorem magnetic anisotropy, continued from the converged state, 2 runs (4 atoms, 864 k-points, spin-polarised): 2.5 min (6,912-point k-mesh for the non-self-consistent bands) and 4.1 min (23,328-point k-mesh for the non-self-consistent bands) on 4 vCPUs (Intel Xeon).", "Together these used 28 vCPU-minutes."]}}